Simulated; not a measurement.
{"formula": "Ba2YInTe5", "space_group": "Cmc2_1", "property": "relaxed structure and ground state", "method": {"name": "r²SCAN+D4", "program": "dft", "in_general": "The crystal is relaxed with density functional theory in a plane-wave PAW code, using r²SCAN+D4, with spin. That is r²SCAN, a meta-GGA functional, with the D4 correction for dispersion forces. DFT starts from a learned potential's guess (PET-MAD or PET-OMat) where that lies near the starting structure, and from the starting structure too where the guess goes far. A few collinear magnetic orders are tried wherever a moment survives, and the relaxation keeps the starting symmetry unless such an order lowers it. All this is at 0 K, for perfectly ordered crystals, without zero-point energy, spin–orbit coupling or a Hubbard U. D4 adds an attraction between pairs of atoms, whose strength goes by their elements, their numbers of neighbours and their estimated charges, and a term for triples. For many elements the pairs' strength can change abruptly with the number of neighbours, which put steps of up to 40 meV per atom in the energies of their measured crystals as we scaled the cells. Such steps turned up with Be, Na, Mg, K, Ca, Cr, Mn, Fe, Co, Ni, Rb, Sr, Tc, Ru, Pd, In, Sn, Cs, Ba, Eu, Re, Os, Tl and Pb, though seldom with some of them. Smaller ones, of up to about 7 meV per atom, also turned up with some of the other elements, most often Mo and W.", "caveats": ["Spin–orbit coupling, which is left out, may narrow this gap. In our tests on 257 tellurides, pooled over methods from PBE and r²SCAN to hybrids and G₀W₀, it took 0.2 eV off the gap in the median, and up to 0.6."]}, "notes": ["The dispersion term of r²SCAN+D4 can change abruptly with an atom's number of neighbours. As we scaled measured crystals' cells, this put steps of up to 8 meV per atom in the energies of some with In, and of up to 10 meV per atom in the energies of some with Ba. We didn't check this crystal or its elements' references for such a step. One could make its cell and energy wrong."], "values": {"volume_Å3_per_atom": 36.61, "density_g_per_cm3": 5.63, "formation_energy_eV_per_atom": -1.576, "band_gap_eV": 1.1, "least_direct_gap_eV": 1.1, "magnetic_order": "none"}, "structure": {"cell": {"a": 4.552, "b": 20.326, "c": 14.245}, "sites": [["Ba", "4a", 0, 0.1193, 0], ["Ba", "4a", 0, 0.1303, 0.3658], ["Y", "4a", 0, 0.2088, 0.6632], ["In", "4a", 0, 0.4433, 0.2487], ["Te", "4a", 0, 0.0495, 0.6319], ["Te", "4a", 0, 0.292, 0.0201], ["Te", "4a", 0, 0.3097, 0.316], ["Te", "4a", 0, 0.3557, 0.6806], ["Te", "4a", 0, 0.4959, 0.9197]], "relaxed_in": "r²SCAN+D4", "starting_structure": "a measured one from the Crystallography Open Database", "before_relaxation": {"space_group": "Cmc2_1", "cell": {"a": 4.514, "b": 20.087, "c": 14.093}, "sites": [["Ba", "4a", 0, 0.119, 0], ["Ba", "4a", 0, 0.1306, 0.3666], ["Y", "4a", 0, 0.2092, 0.6642], ["In", "4a", 0, 0.4444, 0.2483], ["Te", "4a", 0, 0.0492, 0.6314], ["Te", "4a", 0, 0.292, 0.0205], ["Te", "4a", 0, 0.31, 0.3173], ["Te", "4a", 0, 0.3569, 0.6813], ["Te", "4a", 0, 0.4957, 0.9205]]}}, "measured": ["Measured at 153 K: a = 4.514 Å, b = 20.087 Å and c = 14.093 Å (Yin et al., Inorganic Chemistry, 2012; COD 4330894). The relaxed volume is 3.1% larger. In the measured cell, the relaxed fractional coordinates put every atom within 0.03 Å of its measured place."], "notes_on_the_results": {"notes": ["Relaxed Ba₂YInTe₅: space group Cmc2_1, 18 atoms in the primitive cell, 36.61 Å³ per atom, 5.63 g/cm³", "Neighbours: Ba1 and Ba2 have 8 Te at 3.47 to 4.13 Å [more Te from 4.95 Å]. Y has 6 Te at 3.00 to 3.27 Å [YTe₆ octahedron, angles 84 to 96°]. In has 4 Te (1 at 2.73, 2 at 2.82 and 1 at 2.88 Å) [InTe₄, with angles of 97, 104, 107 and 120°]. Te1 has 2 In at 2.82 Å (107° apart), 1 Y at 3.27 Å and 2 Ba at 3.91 and 4.13 Å. Te2 has 2 Y at 3.06 Å (96° apart) and 3 Ba (1 at 3.52 and 2 at 3.54 Å). Te3 has 1 In at 2.88 Å, 2 Y at 3.17 Å and 3 Ba (1 at 3.71 and 2 at 3.76 Å). Te4 has 1 Y at 3.00 Å and 4 Ba (2 at 3.47 and 2 at 3.50 Å). Te5 has 1 In at 2.73 Å and 4 Ba (2 at 3.52 and 2 at 3.57 Å).", "Formation energy: −1.576 eV per atom, from bcc Ba (space group Im-3m), hcp Y (space group P6_3/mmc, ferromagnetic in r²SCAN+D4, unlike the real metal; the moments lower it by about 40 meV per atom), fcc In (space group Fm-3m, not its usual form) and trigonal Te (space group P3_121).", "Magnetism: no moments survive from a start with parallel spins.", "Band gap (r²SCAN+D4): 1.10 eV, direct, at Γ. Spin–orbit coupling, which is left out, may narrow this gap. In our tests on 257 tellurides, pooled over methods from PBE and r²SCAN to hybrids and G₀W₀, it took 0.2 eV off the gap in the median, and up to 0.6."]}, "run_times": {"this_calculation": ["r²SCAN+D4 single point (18 atoms, 20 k-points, spin-polarised): 67 s on 4 vCPUs (AMD EPYC).", "r²SCAN+D4 relaxation, 2 runs (18 atoms): 37 s (20 k-points, 8 steps) and 38 s (81 k-points, 4 steps) on 16 vCPUs (Intel Xeon).", "r²SCAN+D4 single point with band energies (18 atoms, 20 k-points, bands at 26 k-points): 21 s on 16 vCPUs (AMD EPYC).", "r²SCAN+D4 single point with band energies (18 atoms, 20 k-points, bands at 4 k-points): 26 s on 4 vCPUs (AMD EPYC).", "Together these used 32 vCPU-minutes."]}}